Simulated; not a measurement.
{"formula": "C2H7N4O5PZn", "space_group": "P2_1/c", "property": "relaxed structure and formation energy", "method": {"name": "r²SCAN+rVV10", "program": "dft", "known_error": "On molecular and organic crystals with hydrogen in our tests, none with a Hubbard U, it put 14 formation energies 0.1 eV per atom below their measured enthalpies, and made volumes 5% too small, on average. Its competing phases and elements may have used any of our builds. Put on one zero, their energies agreed within 0.13 meV per atom in nine of ten, but about one magnetic run in fifty ended in another state."}, "notes": ["A learned potential took the relaxation's first steps, and DFT finished it. No distortion of lower symmetry was looked for, except any that an order of spins or orbitals brings, so the crystal may be unstable against one.", "The hull is built from a list of measured and predicted phases of these elements, in the same method. Most of those were relaxed by a learned potential and then loosely by DFT, which in a few left the potential's cell as it was.", "The formation energy leaves out zero-point energy, which matters with so much hydrogen, and in our tests those of compounds rich in N–H bonds lay 0.06 to 0.19 eV per atom below their measured enthalpies.", "The groups are judged by their atoms' distances, and leave out bonds to metals.", "A label such as C1 counts that element's sites, in the structure's order.", "Our list of phases has no other structure of this formula, so none was compared.", "The gap in r²SCAN+rVV10 is typically 20 to 30% too narrow, by our tests."], "values": {"formation_energy_eV_per_atom": -0.995, "energy_above_hull_meV_per_atom": 14, "cohesive_energy_eV_per_atom": 4.52, "band_gap_eV": 4.95, "gap_is_direct": false, "least_direct_gap_eV": 4.96, "density_g_per_cm3": 2.51, "volume_Å3_per_atom": 8.7, "magnetic_order": "none", "covalent_groups_of_non_metals_per_formula_unit": {"C2H7N4O": 1, "PO4": 1}, "dimensions_of_bonding": 2, "is_polar": false, "nearest_neighbours_Å": {"N–H": 1.01, "C–O": 1.24, "C–N": 1.32, "P–O": 1.51, "Zn–O": 1.91}, "neighbours": {"Zn": "4 O at 1.91 to 1.98 Å [ZnO₄ tetrahedron, angles 100 to 115°]", "C1": "3 N (2 at 1.32 and 1 at 1.36 Å)", "C2": "1 O at 1.24 Å and 2 N at 1.33 and 1.39 Å", "P": "4 O at 1.51 to 1.58 Å", "O1": "1 P at 1.58 Å and 2 Zn at 1.97 and 1.98 Å", "O2 and O3": "1 P at 1.53 to 1.55 Å and 1 Zn at 1.91 to 1.92 Å (P–O–Zn 126 to 130°)", "O4": "1 P at 1.51 Å", "O5": "1 C at 1.24 Å", "N1, N3 and N4": "2 H at 1.01 to 1.03 Å (120 to 122° apart) and 1 C at 1.32 to 1.33 Å", "N2": "1 H at 1.02 Å and 2 C at 1.36 and 1.39 Å (C–N–C 127°)", "H1": "1 N at 1.02 Å, facing 1 O at 2.03 Å (N–H···O 157°)", "H2, H3, H4, H6 and H7": "1 N at 1.01 to 1.03 Å, facing 1 O at 1.78 to 2.00 Å (N–H···O 127 to 174°)", "H5": "1 N at 1.01 Å, facing 1 O at 2.32 Å (N–H···O 138°)"}, "shortest_distances_of_other_pairs_Å": {"Zn–Zn": 3.38}, "lowest_mixture_of_other_formulas": [{"formula": "NH4Zn(NH3)PO4", "space_group": "P2_1/c", "share_of_atoms": 0.333, "formation_energy_eV_per_atom": -1.19}, {"formula": "NH4ZnPO4", "space_group": "P6_3", "share_of_atoms": 0.306, "formation_energy_eV_per_atom": -1.46}, {"formula": "NH4HCO3", "space_group": "Pccn", "share_of_atoms": 0.167, "formation_energy_eV_per_atom": -0.965, "structure_is_from": "the Materials Project"}, {"formula": "N2", "space_group": "P4_2/mnm", "share_of_atoms": 0.111, "formation_energy_eV_per_atom": -0.047, "structure_is_from": "the Materials Project"}, {"formula": "C", "share_of_atoms": 0.083}], "energy_above_that_mixture_meV_per_atom": 14}, "structure": {"cell": {"a": 13.213, "b": 5.053, "c": 10.508, "beta": 97.06}, "sites": [["Zn", "4e", -0.0008, 0.1853, 0.1429], ["C", "4e", 0.3018, 0.194, 0.868], ["C", "4e", 0.3983, 0.69, 0.4629], ["P", "4e", 0.1268, 0.7008, 0.1189], ["O", "4e", 0.0411, 0.68, 0.6946], ["O", "4e", 0.1079, 0.0968, 0.5993], ["O", "4e", 0.1154, 0.6564, 0.4876], ["O", "4e", 0.2308, 0.7379, 0.6901], ["O", "4e", 0.4649, 0.688, 0.3893], ["N", "4e", 0.2173, 0.1673, 0.369], ["N", "4e", 0.3182, 0.5084, 0.4528], ["N", "4e", 0.3689, 0.2555, 0.7891], ["N", "4e", 0.395, 0.6396, 0.0593], ["H", "4e", 0.1725, 0.1929, 0.4402], ["H", "4e", 0.2088, 0.0042, 0.3105], ["H", "4e", 0.2557, 0.5565, 0.4966], ["H", "4e", 0.337, 0.651, 0.1158], ["H", "4e", 0.3567, 0.0817, 0.2336], ["H", "4e", 0.4332, 0.1465, 0.7914], ["H", "4e", 0.4462, 0.0116, 0.5719]], "relaxed_in": "r²SCAN+rVV10", "before_relaxation": {"source": "a calculated one from the Materials Project", "space_group": "P2_1/c", "cell": {"a": 13.819, "b": 5.154, "c": 10.732, "beta": 96.02}, "sites": [["Zn", "4e", 0.0007, 0.2037, 0.1421], ["C", "4e", 0.3021, 0.1852, 0.871], ["C", "4e", 0.3985, 0.6886, 0.4625], ["P", "4e", 0.1258, 0.725, 0.1185], ["O", "4e", 0.0495, 0.6493, 0.7031], ["O", "4e", 0.1073, 0.07, 0.6083], ["O", "4e", 0.1067, 0.6422, 0.4876], ["O", "4e", 0.2296, 0.7092, 0.6752], ["O", "4e", 0.462, 0.6877, 0.387], ["N", "4e", 0.2211, 0.1786, 0.3765], ["N", "4e", 0.3205, 0.5132, 0.4542], ["N", "4e", 0.3647, 0.2477, 0.7898], ["N", "4e", 0.3971, 0.6465, 0.0592], ["H", "4e", 0.1723, 0.2285, 0.4371], ["H", "4e", 0.21, 0.0193, 0.3193], ["H", "4e", 0.2692, 0.5467, 0.5155], ["H", "4e", 0.34, 0.6555, 0.1138], ["H", "4e", 0.3486, 0.0985, 0.2317], ["H", "4e", 0.4255, 0.1372, 0.7883], ["H", "4e", 0.4462, 0.0025, 0.5695]]}}, "notes_on_the_results": {"notes": ["Through its 4 O, Zn shares corners with 2 Zn (Zn–O–Zn 118°) and 4 P. Through its 3 N, C1 shares a corner with 1 C (C–N–C 127°). Through its 1 O and 2 N, C2 shares a corner with 1 C (C–N–C 127°). Through its 4 O, P shares corners with 4 Zn.", "The strongest bonds, judged by their lengths, form layers and separate C₂H₇ON₄ groups, and the shortest contact between those is O–H at 1.78 Å. Between atoms other than H it is O–N at 2.78 Å.", "The formation energy is relative to hcp Zn, graphite, black P (measured enthalpies usually start from red P or else from white P, which lies higher), O₂ molecules, N₂ molecules and H₂ molecules.", "The relaxed crystal is itself among the listed phases, one from the Materials Project, and the Materials Project or the COD lists a sample in its space group.", "No moments survive from a start with parallel spins.", "The band gap is indirect, from a point near k = (0, 0.4, 0) to Γ. The least direct gap lies at a point near k = (0, 0.26, 0). Here k is in the reciprocal axes of the conventional cell."]}, "run_times": {"relaxation_and_ground_state": ["The learned potential PET-MAD, first guess at the structure, which DFT may not use (80 atoms): 30 s on 4 vCPUs (AMD EPYC).", "r²SCAN+rVV10 single point (80 atoms, 16 k-points, spin-polarised): 73 s on 4 vCPUs (Intel Xeon Platinum 8488C).", "r²SCAN+rVV10 relaxation, 2 runs (80 atoms): 29 s (60 k-points, 2 steps) and 46 s (16 k-points, 14 steps) on 16 vCPUs (Intel Xeon).", "r²SCAN+rVV10 single point with band energies (80 atoms, 16 k-points, bands at 43 k-points): 4 s on one H100 GPU.", "r²SCAN+rVV10 single point with band energies (80 atoms, 16 k-points, bands at 30 k-points): 25 s on 16 vCPUs (Intel Xeon).", "Together these used 34 vCPU-minutes and 4 s of an H100."]}}